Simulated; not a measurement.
{"fragment": "SiN(CH3)2", "formula": "SiC2H6N", "face": "MnP-type RhSi(011)", "about": "Part of a network of reactions for the thermal atomic layer deposition of RhSi on itself. The slab was cut from the crystal at rev-vdW-DF2's lattice (a = 5.570, b = 3.107, c = 6.393 Å), and is 7.0 Å thick, with its lowest 50% of atoms held and Si outermost. In rev-vdW-DF2 it had the lowest surface energy of 38 endings of 9 low-index faces that aren't polar, each in its smallest cell, at chemical potentials midway between those of the film's equilibria with its two neighbouring solids. In rev-vdW-DF2's tests of this slab with Cl, CO and an adatom, a finer k-mesh than the energies' moved an energy of adsorption by up to 0.02 eV (1.2%), and more held layers by 0.05 eV (3.8%), where the percentages are of those energies' mean size. The film is taken to be this form of the crystal, though it may grow in another, or be amorphous.", "method": "Plane-wave PAW DFT. rev-vdW-DF2 made the structures and vibrations, from starts that learned potentials proposed, and r²SCAN+rVV10, optB88-vdW and RPBE are single points on those structures. optB88-vdW is close kin to rev-vdW-DF2, so their agreement shows little, and RPBE has no dispersion, so it binds large fragments too weakly. A star marks what is adsorbed. Each fragment is alone in its cell on a clean face, where a film that grows is crowded and rough. Energies are electronic, with no zero-point energy unless they say so. The slab is Rh48Si48, with its lowest 48 atoms held, in a cell of 1.58 nm² by 25 Å, with a dipole correction. Its k-mesh is 2×2 shifted for structures and 2×2 shifted for energies, which are extrapolated from a Gaussian smearing of 0.2 eV. Each energy had a search for lower electronic states. rev-vdW-DF2's also tested for a magnet, and the other methods have spin only where it found one. Free molecules and solids were relaxed in rev-vdW-DF2 too, in cells and meshes of their own, and each method has one cutoff for them and the slab. Atoms count as bonded within 1.22 times the sum of their covalent radii plus 0.1 Å, and hollows of different stacking aren't told apart. Wavenumbers are with the slab held still, so by the reduced mass the stretch of a bond to one of its atoms is too low, by up to about half where that atom is much the lighter.", "search": "The learned potential PET-MAD relaxed 112 starts, which were made by docking it at random sites. It then tried 64 changes to the lowest. Another learned potential relaxed 144 more starts. DFT relaxed 5 of the proposed structures.", "known_errors": ["Against 9 binding energies of H, O and small molecules on Ru, Rh and Ir, derived from measurements, the mean absolute error was 0.33 eV (29% of the mean size) in rev-vdW-DF2, 0.49 (43%) in r²SCAN+rVV10, 0.33 (29%) in optB88-vdW and 0.29 (25%) in RPBE. In rev-vdW-DF2, all of them were too strong. RPBE's error is mostly that of NH₃ and two alkanes, which it binds too weakly or not at all. In rev-vdW-DF2, 7 differences between them of over 0.2 eV (0.61 on average) were 25% off, and 100% had the right sign. So rev-vdW-DF2 missed our pass mark (0.2 eV and 25%, with differences under 50% off and 85% right in sign). Trends between faces are barely tested. No measured case had a halogen, a precursor or a large ligand, or was on Mo or a compound.", "A random 75 early fragments were searched again, about three times as hard and from another seed. In rev-vdW-DF2 that found a state over 0.1 eV lower (3% of a mean formation energy) in 6 of them, by at most 0.8 eV. The larger ones among them had had about 50 to 65 starts on PET-MAD, where later ones have 112."], "formation_energy_eV": {"reaction": "2 CH4(g) + NH3(g) + SiH4(g) → SiN(CH3)2* + 4.5 H2(g)", "rev-vdW-DF2": 0.29, "r²SCAN+rVV10": 0.58, "optB88-vdW": 0.31, "RPBE": 1.77, "range": "1.48 eV, 201% of their mean size (0.29 eV without RPBE)", "signs": "agree"}, "in_rev-vdW-DF2": {"bonded": "N to 1 Si; Si to 2 Rh and 1 Si", "bonds_to_the_slab_Å": {"N5–Si(s)": [1.89], "Si10–Rh(s)": [2.36, 2.39], "Si10–Si(s)": [2.88]}, "own_bonds_Å": {"C1–N5": 1.48, "N5–C6": 1.49, "N5–Si10": 2.03}, "bader_charge_e": 0.1, "bader_charges_e": {"C1": 0.28, "N5": -1.48, "C6": 0.28, "Si10": 0.88}, "work_function_eV": {"clean": 4.84, "with_it": 4.29}, "d_band_centre_of_the_bonded_atoms_when_clean_eV": -2.06, "largest_move_of_a_slab_atom_Å": 0.23, "poses_and_their_eV_above_it_on_the_structures_mesh": [["N to 1 Si; Si to 2 Rh and 1 Si", 0.0], ["N to 1 Si; Si to 3 Rh and 2 Si", 0.02], ["N to 1 Si; Si to 2 Rh and 2 Si", 0.11], ["Si to 3 Rh and 2 Si", 0.13], ["Si to 2 Rh and 2 Si", 0.32]], "structure_Å": "C1 0.00 0.00 2.52; H2 -1.05 -0.23 2.79; H3 0.37 -0.76 1.81; H4 0.62 -0.02 3.43; N5 0.09 1.34 1.90; C6 -0.41 2.36 2.86; H7 -0.37 3.36 2.40; H8 0.21 2.36 3.77; H9 -1.45 2.14 3.13; Si10 1.98 1.87 1.37; Si(s) -0.62 1.56 0.17; Rh(s) 1.34 2.82 -0.70; Rh(s) 3.34 0.85 -0.32"}, "run_times": ["a search for a fragment's poses with the learned potential PET-MAD (106 atoms): 1,203 s on 16 vCPUs (Intel Xeon).", "relaxations with a learned potential, and not DFT (106 atoms): 25 s on one shared H100.", "rev-vdW-DF2 relaxation of a slab, 6 runs (96 to 106 atoms): 34 to 1,586 s each on 16 vCPUs (AMD EPYC, Intel Xeon).", "rev-vdW-DF2 single point on a slab, with a search for lower electronic states, 4 runs (96 to 106 atoms): 30 to 753 s each on 16 vCPUs (AMD EPYC, Intel Xeon).", "r²SCAN+rVV10 single point on a slab, with a search for lower electronic states, 2 runs (96 to 106 atoms): 138 to 221 s each on 16 vCPUs (AMD EPYC).", "optB88-vdW single point on a slab, with a search for lower electronic states, 2 runs (96 to 106 atoms): 26 to 51 s each on 16 vCPUs (AMD EPYC).", "RPBE single point on a slab, with a search for lower electronic states, 2 runs (96 to 106 atoms): 19 to 119 s each on 16 vCPUs (AMD EPYC, Intel Xeon).", "rev-vdW-DF2 force constants of an adsorbate by finite differences in the DFT code, 2 runs (106 atoms): 514 to 581 s each on 16 vCPUs (AMD EPYC)."]}